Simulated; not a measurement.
{"formula": "LiTiF5", "space_group": "C2/c", "property": "point defect", "of": {"defect": "Cr on Li's site"}, "method": {"name": "r²SCAN supercell at one k-point, searched from several starting structures in PBEsol, corrected for its size, and set against HSE06's band edges", "program": "VASP 6.6.1, with our DFT code for the band edges and the permittivity, and pydefect 0.10.1 for the correction", "known_error": "Twenty-nine levels of Ti to Cu, nearly all in tetrahedral semiconductors, were 0.2 eV from measured ones on average, but both in gaps of over 3.5 eV were 0.8 too high; formation energies were 0.5 eV off for Schottky and Frenkel pairs, nearly all in halides, and a like calculation of neutral oxygen vacancies was 0.8 eV off."}, "notes": ["Charges from +5 to −1 were calculated, in a supercell of 70 atoms whose images lie 10.1 Å apart. There, at one mean-value k-point, away from Γ, VASP relaxed 37 defect structures with PBEsol, and then, with r²SCAN, the best at each charge that the defect held. A relaxation stops, often at its first step in the second functional, once it is predicted to gain under 4 meV more in the first or 8 meV in the second, and that gain is counted. One that runs out of steps may have up to 50 meV left. The size correction (after Kumagai and Oba) uses a static permittivity of 5 to 26 by axis.", "Only the nearest neighbours are listed, so longer bonds may be left out.", "The remaining notes are on the crystal's structure and ground state.", "The gap of a halide in r²SCAN is typically 25 to 35% too narrow, by our tests."], "caution": "Some of these results are doubtful; see the notes after them.", "structure": {"cell": {"a": 8.129, "b": 6.733, "c": 7.559, "beta": 118.66}, "sites": [["Li", "4e", 0, 0.4414, 0.25], ["Ti", "4a", 0, 0, 0], ["F", "4e", 0, 0.9296, 0.25], ["F", "8f", 0.0299, 0.2632, 0.4564], ["F", "8f", 0.2445, 0.4653, 0.861]], "relaxed_in": "r²SCAN", "starting_structure": "a calculated one from the Alexandria database"}, "values": {"stable_charges": null, "transition_levels": null, "formation_energy_with_fermi_level_at_valence_band_top_eV": null, "formation_energy_with_fermi_level_in_mid_gap_eV": null}, "ground_state": {"method": "r²SCAN", "program": "our DFT code", "energy_above_hull_meV_per_atom": 12, "magnetic_order": "none"}, "notes_on_the_results": {"notes": ["The band edges are HSE06's, by our DFT code, 6.4 eV apart. Aligned by the mean electrostatic potential, HSE06's valence-band top lies 1.05 eV below r²SCAN's, and its conduction-band bottom 0.63 eV above r²SCAN's, whose gap is 4.69 eV with the supercell's settings. Unless it is said below, a deep level stays put while those edges move, so its depth changes by that edge's shift.", "The defect's levels aren't settled, since at a charge of +5, +4, +3 and +2 the whole cell rearranged. Started from the same rearrangement, the perfect supercell gains nothing that matters in PBEsol, so the rearrangement is the defect's own, and reaches too far for this cell.", "The study goes on without counting those runs of the defect, so none of the numbers below is settled. That leaves no calculated state at a charge of +5, +4 and +2, though one there may be stable. It may lie far lower, so any formation energy below may be far too high, and any charge beyond those that were calculated is a guess. As the Fermi level rises through the gap, the defect's charge goes from +3 to +1, then 0. (+3/+1) isn't settled: at a charge of +2, a state that holds its electron may be missing. Whatever that state's energy, the charges +3 and +1 cross 3.41 eV above the valence-band top and 2.96 eV below the conduction-band bottom. The charge of +1 may not be stable at all, since the state at a charge of +2 may lie lower. (+1/0) lies 6.09 eV above the valence-band top and 0.29 eV below the conduction-band bottom. At a charge of 0 the electron has a wide orbital made of the band's own states, so that electron's energy is counted from the conduction-band bottom, and moves with it from r²SCAN to HSE06.", "At a charge of +3, with two unpaired electrons and 94% of the atoms' spin on one Cr, it has 5 F at 1.72 to 1.89 Å, where Li had 4 F at 1.86 to 1.89 Å, and lies 0.4 Å off the site, and 2 Li atoms have moved 0.9 to 1.1 Å off their sites. At a charge of +1, with four unpaired electrons and 90% of the atoms' spin on one Cr, it has 5 F at 1.91 to 2.09 Å, where Li had 4 F at 1.86 to 1.89 Å, and lies 0.5 Å off the site. At a charge of 0, with five unpaired electrons and 69% of the atoms' spin on one Cr, it has 5 F at 1.91 to 2.09 Å, where Li had 4 F at 1.86 to 1.89 Å, and lies 0.5 Å off the site.", "Formation energy, not settled: −1.31 eV with the Fermi level in mid-gap (−10.87 eV at the valence-band top and 2.04 eV at the conduction-band bottom), under the conditions of growth that favour the defect most, with chemical potentials, counted from the elements at 0 K, of −2.81 eV for Cr and −3.52 eV for Li, in equilibrium with solid TiF₄ from the Materials Project, solid Li₂TiF₆ from the Materials Project, solid CrF₃ from the Materials Project and solid Li₂Ti₄F₁₇ from our own calculations. Where the energy is below zero, the defect would form until it had moved the Fermi level. These energies put the crystal 12 meV per atom above its competing phases of other formulas, which is within the functional's error, so it is taken as level with them, which narrows the chemical potentials' range or fixes them.", "At a charge of 0 the defect can capture a hole from the valence-band top, which frees 6.09 eV. Its luminescence isn't settled, since its levels aren't, so these numbers are only for information. The atoms then move, by 1.0 amu^½ Å in mass-weighted distance, and give 0.63 eV to phonons, so the emission peaks at 5.46 eV. Of that relaxation, 0.53 eV is the correction for the cell's size, mostly for the ions' polarisation beyond it. The motion and its forces are only those within the cell. By the forces that set off that motion, the phonons' mean energy is 67 meV, and so the Huang–Rhys factor is 9.4. That makes the band 0.48 eV wide at half its height in the cold, and 0.52 eV at 300 K. The two states' parabolas cross 11.8 eV up, which is the classical barrier to capture without light. Any error in HSE06's gap passes into these energies.", "At a charge of +5, +4, +3, +2, +1 and −1 at least one starting structure didn't settle, or rearranged the whole cell, and is left out. Where Cr has a partly filled d or f shell, its levels are less sure, since r²SCAN misplaces such a shell.", "These further numbers aren't settled. States at a charge of +5, +4, +3 and +2 aren't counted, since the whole cell rearranged. A state at a charge of −1 isn't counted, since a carrier is too loosely held for this method to be trusted on its energy. If they are counted, then by r²SCAN's own states, at +5, +4, +3, +2, +1, 0 and −1, (+5/+4) lies 0.00 eV above the valence-band top, (+4/+3) lies 1.44 eV above the valence-band top, (+3/+2) lies 3.00 eV below the conduction-band bottom, (+2/+1) lies 2.38 eV below the conduction-band bottom and (0/−1) lies 0.05 eV below the conduction-band bottom. A carrier in a wide orbital is counted from its band edge there, and moves with it from r²SCAN to HSE06. The energy of so spread an electron depends on the cell. At its one k-point, the perfect crystal's lowest empty level lies 0.00 eV above the conduction-band bottom. The formation energy in mid-gap is then −1.85 eV, under the conditions of growth that favour the defect most."]}, "run_times": {"this_property": ["Our DFT code, r²SCAN single point (14 atoms, 63 k-points): 12 s on 4 vCPUs (Intel Xeon).", "Our DFT code, HSE06 single point with band energies (14 atoms, 32 k-points, bands at 1 k-point): 27 s on 16 vCPUs (Intel Xeon).", "Our DFT code, r²SCAN single point with band energies (14 atoms, 128 k-points, bands at 4 k-points): 10 s on 4 vCPUs (Intel Xeon).", "Our DFT code, r²SCAN DFPT Γ-point phonons, permittivity and Born charges with their ground state (14 atoms, 63 k-points, further k-points of its own for the field's response): 40 s on 16 vCPUs (Intel Xeon).", "pydefect, finite-size charge corrections, 33 runs: 2 to 3 s each on 4 vCPUs, summing to 83 s.", "Its runs, timed or not, include those on the perfect crystal, and any on an element, but not those behind its hull of competing phases."]}}